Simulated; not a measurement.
{"formula": "Na5Y4Si4O16F", "space_group": "I-4", "property": "effective masses", "method": {"name": "r²SCAN without spin–orbit coupling or phonons, as the bare bands' conductivity masses, averaged over each edge's carriers at 300 K", "program": "The DFT code and BoltzTraP2 26.3.1", "known_error": "We have no test on bands as narrow as its holes', whose masses depend strongly on the functional, and whose real carriers often hop as small polarons, while in our tests the electrons' masses of 12 semiconductors were 8% off HSE06's."}, "notes": ["A carrier's mass is the harmonic mean over directions.", "The distance to the next band is the least at one k-point, among the states within 0.1 eV of the edge.", "Coordinates of k are in the reciprocal axes of the conventional cell.", "The remaining notes are on the crystal's structure and ground state.", "The gap in r²SCAN is typically 20 to 30% too narrow, by our tests."], "structure": {"cell": {"a": 11.556, "c": 5.401}, "sites": [["Na", "2a", 0, 0, 0], ["Na", "8g", 0.0891, 0.3946, 0.489], ["Y", "8g", 0.1154, 0.8177, 0.476], ["Si", "8g", 0.1037, 0.2471, 0.9887], ["O", "8g", 0.0338, 0.2076, 0.741], ["O", "8g", 0.0486, 0.1853, 0.2316], ["O", "8g", 0.1093, 0.3873, 0.0183], ["O", "8g", 0.2036, 0.7638, 0.0667], ["F", "2b", 0, 0, 0.5]], "relaxed_in": "r²SCAN", "starting_structure": "a calculated one from the Materials Project"}, "values": {"electron_mass_mₑ": 0.54, "electron_masses_by_direction_mₑ": {"in the ab plane": 0.53, "along c": 0.57}, "electron_density_of_states_mass_mₑ": 0.53, "effective_density_of_conduction_states_at_300_K_per_cm3": 9.8e+18, "conduction_bottom_at": "Γ", "distance_to_the_next_conduction_band_eV": 0.83, "hole_mass_mₑ": 9.7, "hole_masses_by_direction_mₑ": {"in the ab plane": 19, "along c": 5.0}, "hole_density_of_states_mass_mₑ": 11, "effective_density_of_valence_states_at_300_K_per_cm3": 9.7e+20, "valence_top_at": "near k = (0, 0, 0.16)", "distance_to_the_next_valence_band_eV": 0.0}, "ground_state": {"method": "r²SCAN", "program": "dft", "energy_above_hull_meV_per_atom": 3, "magnetic_order": "none"}, "run_times": {"this_property": ["r²SCAN single point with band energies, 5 runs (30 atoms, 24 k-points): from 13 s (bands at 28 k-points) to 61 s (bands at 320 k-points) on 16 vCPUs (AMD EPYC), summing to 3.6 min.", "r²SCAN single point with band energies (30 atoms, 24 k-points, bands at 1 k-point): 16 s on 4 vCPUs (AMD EPYC).", "BoltzTraP2, band interpolation and Boltzmann transport (30 atoms, 9 bands, 276 irreducible k-points): 6 s on 4 vCPUs (AMD EPYC).", "Together these used 59 vCPU-minutes."]}}